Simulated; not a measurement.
{"formula": "K3SbTe3", "space_group": "P2_13", "property": "piezoelectric response", "method": {"name": "r²SCAN+rVV10, from the Berry phases and stresses of strained cells, the Born charges and the vibrations at Γ, at 0 K, with the response to a field in r²SCAN", "program": "dft", "known_error": "In our tests of r²SCAN on three crystals like wurtzite, d₃₃ was 2 to 20% from the measured one, and a soft crystal's coefficients, or those whose electrons' and atoms' parts largely cancel, can be much further off."}, "notes": ["The coefficients are the independent ones of one domain, in Voigt's notation, with x along a and y in the plane of a and b. e is for a held strain, and d for a free crystal.", "The values leave out spin–orbit coupling.", "The remaining notes are on the crystal's structure and ground state.", "The gap in r²SCAN+rVV10 is typically 20 to 30% too narrow, by our tests.", "With spin–orbit coupling a gap in r²SCAN+rVV10 is usually too narrow, so it needn't be nearer the real one than the gap without."], "caution": "Some of these results are doubtful; see the notes after them.", "structure": {"cell": {"a": 10.304}, "sites": [["K", "4a", 0.0765, 0.0765, 0.0765], ["K", "4a", 0.3177, 0.3177, 0.3177], ["K", "4a", 0.826, 0.826, 0.826], ["Sb", "4a", 0.5319, 0.5319, 0.5319], ["Te", "12b", -0.0001, 0.2257, 0.3863]], "relaxed_in": "r²SCAN+rVV10", "starting_structure": "a measured one from the Crystallography Open Database"}, "values": {"largest_longitudinal_e_C_per_m2": 0.01, "largest_longitudinal_d_pC_per_N": 1.1, "largest_shear_d_pC_per_N": null, "size_of_hydrostatic_d_pC_per_N": 0.0, "largest_longitudinal_g_mV_m_per_N": 15.0, "largest_thickness_coupling_k2_percent": 0.0, "largest_shear_thickness_coupling_k2_percent": 0.0, "largest_clamped_film_e31f_C_per_m2": 0.02, "largest_harvesting_figure_GPa": 0.0, "e_C_per_m2": {"e14": -0.01}, "d_pC_per_N": null, "elastic_constants_GPa": {"C11": 24.9, "C12": 7.4, "C44": 6.9}}, "ground_state": {"method": "r²SCAN+rVV10", "program": "dft", "energy_above_hull_meV_per_atom": 0, "magnetic_order": "none"}, "notes_on_the_results": {"notes": ["Strain coefficient, for a free crystal, as calculated but too unsure to count: d₁₄ = −1.8 pC/N.", "The longitudinal e is largest in size along [111], at −0.01 C/m². Of that, −0.01 comes from the electrons with the atoms held, and 0.00 from the atoms' shifts.", "A plate's most nearly longitudinal thickness vibration has a coupling k² of under 0.1%, however the plate is cut. A shear thickness vibration's k² is under 0.1% in any cut.", "In a film that its substrate holds in the plane, the transverse coefficient e₃₁,f, which is the charge on its faces for a stretch in the plane, is up to 0.02 C/m² in size, with the film's normal along (x, y, z) = (0.41, 0.41, 0.82). The harvesting figure e₃₁,f²/ε is under 0.1 GPa.", "The strain coefficients d are too unsure to count one by one, since together they would change by more than a quarter with C₁₁, C₂₂, … C₆₆ each 1 GPa stiffer and the vibrations stiffer by their likely error. Most of that change comes from the vibrations, the lowest of which is at 29 cm⁻¹. So stiffened, the largest shear coefficient would be 1.2 pC/N. The largest longitudinal d is less sensitive, and is 1.1 pC/N in size, with the field along [111]. A plate's largest voltage coefficient g is less sensitive, and is 15.0 mV m/N in size, with the field along [111]. The crystal isn't polar, so an equal pressure on all sides gives no polarisation.", "No total e here reaches 0.1 C/m², and two programs' values can differ by 0.02 C/m², so e and the figures that follow from it are rough.", "Those oversensitive figures came out as follows: the largest shear coefficient 1.8 pC/N.", "The remaining notes are on the crystal's structure and ground state.", "The ground state's band edges weren't searched for again with spin–orbit coupling, so its gap with that may be too wide."]}, "run_times": {"this_property": ["r²SCAN+rVV10 finite-difference Γ-point phonons with their ground state (28 atoms, 3×3×3 k-mesh): 40 min on 16 vCPUs (AMD EPYC).", "r²SCAN DFPT permittivity and Born charges with their ground state (28 atoms, 3×3×3 k-mesh, 4×4×4 k-mesh for the field's response in a reduced basis): 11 min on 16 vCPUs (Intel Xeon).", "r²SCAN+rVV10 single point with Berry-phase polarisation, 3 runs (28 atoms, 4×4×4 k-mesh): 3.1 to 7.7 min each on 16 vCPUs (Intel Xeon), summing to 17 min.", "Together these used 18 vCPU-hours."]}}